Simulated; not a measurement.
{"material": "TiSb on Ga₂AsSb(110)", "family": "metallic compounds on III–V and II–VI semiconductors", "design": {"semiconductor": "Ga2AsSb", "face": "(110)", "contact": "TiSb"}, "name": "TiSb on Ga₂AsSb(110)", "semiconductor": "Ga2AsSb", "semiconductor_face": "(110)", "contact": "TiSb", "contact_structure": "relaxed from COD 1531830", "contact_space_group": "P6_3/mmc", "spin": "none, so any magnetic order is left out", "terminating_element": null, "segregated_element": null, "method": "Periodic cells of alternating semiconductor and contact, each with two interfaces and its own orientation of the contact, which takes the strain. The learned potential PET-MAD chose each cell's endings and arrangement. Our DFT code then relaxed all but the semiconductor's middle in r²SCAN (PAW, 480 eV). A barrier joins r²SCAN's Fermi level to the bulk's HSE06 band edges through the electrostatic potential in that middle, with spin–orbit coupling in the valence edge. It and the interface energy are means of the cell's two interfaces. The interface energy is against the bulk semiconductor and the strained contact, whose strain energy is the learned potential's, at the chemical potentials given, which are in the middle of any range that is left free, and against the pure element for any added atoms. That with no reservoir has each cell at the potentials that favour it least, of those that the two crystals allow with the difference between the two mixed elements held as given. A relaxation has settled once its forces are under 0.12 eV/Å and the next step promises under 0.03 eV, or once they are under 0.35 eV/Å and two steps have gained under 0.03 eV.", "check_against_measurements": {"summary": "This method failed its comparison with measurements on such contacts. Against 47 published barriers of cleanly laid contacts on III–V crystals, nearly all pure metals and two on an antimony-covered face, it was 0.30 eV off (root mean square), and 0.19 eV too low on average. The difference between two contacts on one crystal was 0.22 eV off, which is worse than the 0.17 eV of predicting none, though the difference between two semiconductors under one metal did beat that. These compounds, the ordered alloys and interface energies are unchecked. So these values are this method's, and aren't known to be a real contact's.", "properties": {}}, "notes": ["arsenic's chemical potential is against its layers as r²SCAN relaxed them, which lie much further apart than in grey arsenic", "every interface is clean and at 0 K; the search lets the outer 3 to 4 Å of each crystal mix, which for a reactive metal can take up most or all of the contact, as that may be only 11 Å thick", "the search is short and can miss the lowest arrangement, and the barriers have no image lowering or band bending", "the k-mesh is shifted to leave out the zone's centre, so states at a band's very edge aren't sampled; a negative barrier means that the Fermi level lies in the band, and its size is rough", "VASP supplied the band edges' small steps from the k-mesh to the true extrema, and the spin–orbit shift", "the two mixed elements' chemical potentials differ as the energies of formation of GaAs and GaSb do, or as nearly as the contact allows", "Ga₂AsSb is an ordered crystal, which stands for the alloy with equal parts", "a parent compound's calculated gap is 0.2 to 0.4 eV too narrow, so this crystal's is probably narrower than the real alloy's"], "caution": "Some of these results are doubtful; see the notes after them.", "electron_barrier_eV": -0.07, "hole_barrier_eV": 0.48, "hse06_band_gap_eV": 0.41, "interface_energy_J_per_m2": 0.58, "interface_energy_with_no_reservoir_J_per_m2": 0.59, "values_are": "means over the cells", "cells_without_a_result": 0, "barrier_standard_error_eV": 0.15, "barrier_standard_error_is": "from these cells' scatter", "chemical_potentials_against_the_elements_eV": {"Ga": -0.2, "As": -0.63, "Sb": -0.2, "Ti": -0.95}, "cells": [{"contact_face": "(10-10)", "contact_strains_percent": [2.9, -4.4], "area_angstrom2": 49.3, "formula": "As12Ga26Sb30Ti16", "electron_barrier_eV": -0.22, "hole_barrier_eV": 0.63, "interface_energy_J_per_m2": 0.38, "k_mesh": [4, 4, 1], "largest_force_eV_per_angstrom": 0.119, "relaxation_settled": true, "thickest_mixed_layer_angstrom": 0.0, "contact_atoms": 32, "contact_atoms_over_3.6_angstrom_from_the_semiconductors": 20, "structure_from_the_learned_potential": {"lattice_angstrom": [[4.176, 5.905, 0.0], [-4.176, 5.905, 0.0], [-2.086, -2.973, 41.336]], "species": ["Sb", "Sb", "Ti", "Ti", "Ti", "Ti", "Sb", "Sb", "Sb", "Sb", "Ga", "Ga", "As", "As", "Ga", "Ga", "Ga", "Ga", "Sb", "Sb", "As", "Ga", "As", "Ga", "Ga", "Sb", "Ga", "Sb", "As", "Ga", "As", "Ga", "Ga", "Sb", "Ga", "Sb", "As", "Ga", "As", "Ga", "Ga", "Sb", "Ga", "Sb", "As", "As", "Ga", "Ga", "Ga", "Ga", "Sb", "Sb", "As", "As", "Ga", "Ga", "Ga", "Ga", "Sb", "Sb", "Sb", "Sb", "Ti", "Ti", "Ti", "Ti", "Sb", "Sb", "Sb", "Sb", "Ti", "Ti", "Ti", "Ti", "Sb", "Sb", "Sb", "Sb", "Ti", "Ti", "Ti", "Ti", "Sb", "Sb"], "cartesian_positions_angstrom": [[0.0, 1.25, -15.428], [0.0, 7.155, -15.428], [2.09, 8.697, -14.319], [-2.086, 8.697, -14.319], [2.087, 5.764, -14.121], [-2.088, 5.764, -14.121], [0.001, 4.151, -13.207], [0.001, 10.056, -13.207], [2.097, 7.512, -11.711], [-2.079, 7.512, -11.711], [0.009, 11.856, -11.262], [0.009, 5.951, -11.262], [0.007, 10.359, -9.326], [0.007, 4.454, -9.326], [2.095, 8.996, -9.455], [-2.081, 8.996, -9.455], [0.002, 11.727, -7.26], [0.002, 5.822, -7.26], [2.09, 7.398, -7.352], [-2.086, 7.398, -7.352], [0.0, 10.334, -5.22], [2.088, 3.055, -5.22], [0.0, 4.429, -5.22], [-2.088, 3.055, -5.22], [0.0, 11.708, -3.132], [-2.088, 7.381, -3.132], [0.0, 5.803, -3.132], [2.088, 7.381, -3.132], [0.0, 10.334, -1.044], [2.088, 3.055, -1.044], [0.0, 4.429, -1.044], [-2.088, 3.055, -1.044], [0.0, 11.708, 1.044], [-2.088, 7.381, 1.044], [0.0, 5.803, 1.044], [2.088, 7.381, 1.044], [0.0, 10.334, 3.132], [2.088, 3.055, 3.132], [0.0, 4.429, 3.132], [-2.088, 3.055, 3.132], [0.0, 11.708, 5.22], [-2.088, 7.381, 5.22], [0.0, 5.803, 5.22], [2.088, 7.381, 5.22], [-0.002, 10.321, 7.284], [-0.002, 4.416, 7.284], [2.086, 8.947, 7.32], [-2.089, 8.947, 7.32], [-0.005, 11.707, 9.329], [-0.005, 5.802, 9.329], [-2.092, 7.378, 9.44], [2.083, 7.378, 9.44], [-0.003, 4.435, 11.398], [-0.003, 10.34, 11.398], [-2.091, 8.978, 11.538], [2.085, 8.978, 11.538], [-0.003, 11.837, 13.334], [-0.004, 5.932, 13.334], [-2.092, 7.486, 13.79], [2.084, 7.486, 13.79], [-0.004, 10.046, 15.284], [-0.004, 4.141, 15.284], [2.085, 5.744, 16.227], [-2.091, 5.744, 16.227], [-2.091, 8.678, 16.385], [2.085, 8.678, 16.385], [-0.004, 1.248, 17.514], [-0.004, 7.154, 17.514], [-2.092, 4.32, 18.718], [2.083, 4.321, 18.718], [-0.005, 8.71, 19.881], [-0.004, 2.805, 19.881], [-0.004, 5.758, 19.938], [-0.004, 11.664, 19.938], [2.083, 7.228, 21.105], [-2.092, 7.228, 21.105], [-0.001, 10.206, 22.321], [-0.001, 4.301, 22.321], [-2.088, 8.714, 23.454], [2.088, 8.714, 23.454], [-2.088, 5.76, 23.574], [2.087, 5.76, 23.574], [-0.001, 7.295, 24.708], [-0.001, 1.39, 24.707]]}, "structure_relaxed_in_r2scan": {"lattice_angstrom": [[4.176, 5.905, 0.0], [-4.176, 5.905, 0.0], [-2.088, -2.96, 41.168]], "species": ["Sb", "Sb", "Ti", "Ti", "Ti", "Ti", "Sb", "Sb", "Sb", "Sb", "Ga", "Ga", "As", "As", "Ga", "Ga", "Ga", "Ga", "Sb", "Sb", "As", "Ga", "As", "Ga", "Ga", "Sb", "Ga", "Sb", "As", "Ga", "As", "Ga", "Ga", "Sb", "Ga", "Sb", "As", "Ga", "As", "Ga", "Ga", "Sb", "Ga", "Sb", "As", "As", "Ga", "Ga", "Ga", "Ga", "Sb", "Sb", "As", "As", "Ga", "Ga", "Ga", "Ga", "Sb", "Sb", "Sb", "Sb", "Ti", "Ti", "Ti", "Ti", "Sb", "Sb", "Sb", "Sb", "Ti", "Ti", "Ti", "Ti", "Sb", "Sb", "Sb", "Sb", "Ti", "Ti", "Ti", "Ti", "Sb", "Sb"], "cartesian_positions_angstrom": [[-0.001, 1.318, -15.407], [-0.001, 7.223, -15.407], [2.087, 8.715, -14.274], [-2.089, 8.715, -14.274], [2.087, 5.745, -14.262], [-2.089, 5.744, -14.262], [-0.001, 4.229, -13.181], [-0.001, 10.134, -13.181], [2.087, 7.519, -11.699], [-2.089, 7.519, -11.699], [-0.001, 11.874, -11.19], [-0.001, 5.969, -11.19], [0.0, 10.344, -9.287], [0.0, 4.439, -9.287], [2.088, 8.985, -9.466], [-2.088, 8.985, -9.466], [0.0, 11.727, -7.248], [0.0, 5.822, -7.248], [2.088, 7.399, -7.349], [-2.088, 7.399, -7.349], [0.0, 10.334, -5.22], [2.088, 3.055, -5.22], [0.0, 4.429, -5.22], [-2.088, 3.055, -5.22], [0.0, 11.708, -3.132], [-2.088, 7.381, -3.132], [0.0, 5.803, -3.132], [2.088, 7.381, -3.132], [0.0, 10.334, -1.044], [2.088, 3.055, -1.044], [0.0, 4.429, -1.044], [-2.088, 3.055, -1.044], [0.0, 11.708, 1.044], [-2.088, 7.381, 1.044], [0.0, 5.803, 1.044], [2.088, 7.381, 1.044], [0.0, 10.334, 3.132], [2.088, 3.055, 3.132], [0.0, 4.429, 3.132], [-2.088, 3.055, 3.132], [0.0, 11.708, 5.22], [-2.088, 7.381, 5.22], [0.0, 5.803, 5.22], [2.088, 7.381, 5.22], [-0.0, 10.317, 7.267], [-0.001, 4.412, 7.267], [2.087, 8.939, 7.332], [-2.088, 8.939, 7.332], [-0.001, 11.704, 9.304], [-0.001, 5.798, 9.304], [-2.088, 7.377, 9.444], [2.087, 7.377, 9.444], [-0.001, 4.431, 11.358], [-0.001, 10.336, 11.358], [-2.089, 8.977, 11.548], [2.087, 8.977, 11.548], [-0.001, 11.856, 13.275], [-0.001, 5.95, 13.275], [-2.088, 7.512, 13.781], [2.087, 7.512, 13.781], [-0.001, 10.081, 15.238], [-0.001, 4.176, 15.238], [2.087, 5.74, 16.241], [-2.089, 5.74, 16.241], [-2.089, 8.701, 16.361], [2.087, 8.701, 16.361], [-0.001, 1.266, 17.451], [-0.001, 7.172, 17.451], [-2.089, 4.334, 18.686], [2.087, 4.334, 18.686], [-0.001, 8.715, 19.789], [-0.001, 2.81, 19.789], [-0.001, 5.772, 19.89], [-0.001, 11.677, 19.89], [2.087, 7.267, 20.992], [-2.089, 7.267, 20.992], [-0.001, 10.174, 22.221], [-0.001, 4.268, 22.221], [-2.089, 8.722, 23.38], [2.087, 8.722, 23.38], [-2.089, 5.76, 23.368], [2.087, 5.76, 23.368], [-0.001, 7.242, 24.518], [-0.001, 1.337, 24.518]]}}, {"contact_face": "(10-10)", "contact_strains_percent": [2.9, -4.4], "area_angstrom2": 74.0, "formula": "As18Ga37Sb44Ti24", "electron_barrier_eV": 0.08, "hole_barrier_eV": 0.34, "interface_energy_J_per_m2": 0.78, "k_mesh": [4, 4, 1], "largest_force_eV_per_angstrom": 0.092, "relaxation_settled": true, "thickest_mixed_layer_angstrom": 0.0, "contact_atoms": 50, "contact_atoms_over_3.6_angstrom_from_the_semiconductors": 28, "structure_from_the_learned_potential": {"lattice_angstrom": [[4.176, 5.905, 0.0], [-8.351, 5.905, 0.0], [3.403, -1.038, 40.541]], "species": ["Sb", "Sb", "Sb", "Ti", "Ti", "Ti", "Ti", "Ti", "Ti", "Sb", "Sb", "Sb", "Ga", "Ga", "As", "As", "Ga", "Sb", "Sb", "Ga", "Sb", "Ga", "As", "As", "Ga", "As", "Ga", "Ga", "Ga", "Ga", "Ga", "Sb", "Sb", "Sb", "As", "Ga", "As", "Ga", "As", "Ga", "Ga", "Sb", "Ga", "Sb", "Ga", "Sb", "As", "Ga", "As", "Ga", "As", "Ga", "Ga", "Sb", "Ga", "Sb", "Ga", "Sb", "As", "Ga", "As", "Ga", "As", "Ga", "Ga", "Sb", "Ga", "Sb", "Ga", "Sb", "As", "As", "As", "Ga", "Ga", "Ga", "Ga", "Ga", "Sb", "Ga", "Sb", "Sb", "Ga", "Sb", "Sb", "Sb", "Ga", "Sb", "As", "Sb", "Ti", "Ti", "Ti", "Ti", "Ti", "Ti", "Sb", "Sb", "Sb", "Sb", "Sb", "Sb", "Ti", "Ti", "Ti", "Ti", "Ti", "Ti", "Sb", "Sb", "Sb", "Sb", "Sb", "Sb", "Ti", "Ti", "Ti", "Ti", "Ti", "Ti", "Sb", "Sb", "Sb"], "cartesian_positions_angstrom": [[3.14, 6.318, -16.932], [-3.819, 8.406, -16.97], [-2.585, 4.32, -16.901], [1.035, 7.573, -15.799], [-0.338, 2.966, -15.881], [-3.089, 10.9, -15.728], [-1.764, 6.674, -15.639], [2.524, 3.982, -15.48], [-4.48, 6.075, -15.512], [-0.969, 9.279, -14.852], [-6.699, 7.431, -14.476], [0.259, 5.214, -14.214], [-3.413, 8.148, -13.878], [-1.846, 3.021, -13.707], [-4.394, 10.413, -13.528], [-3.447, 4.925, -13.417], [0.037, 5.948, -11.548], [-6.289, 7.286, -11.57], [-2.073, 7.542, -11.544], [-4.196, 11.636, -11.36], [2.182, 7.473, -11.496], [-4.09, 5.894, -11.231], [0.012, 4.5, -9.465], [-4.21, 10.274, -9.328], [-6.32, 8.954, -9.486], [-4.156, 4.416, -9.289], [-2.042, 3.098, -9.388], [-2.08, 8.978, -9.37], [0.021, 5.81, -7.319], [-4.186, 11.703, -7.287], [-4.178, 5.827, -7.266], [-6.283, 7.389, -7.353], [2.105, 7.397, -7.317], [-2.077, 7.375, -7.303], [-4.176, 4.429, -5.22], [-2.088, 8.96, -5.22], [-4.176, 10.334, -5.22], [2.088, 3.055, -5.22], [0.0, 4.429, -5.22], [-2.088, 3.055, -5.22], [-4.176, 5.803, -3.132], [-2.088, 7.381, -3.132], [-4.176, 11.708, -3.132], [-6.264, 7.381, -3.132], [0.0, 5.803, -3.132], [2.088, 7.381, -3.132], [-4.176, 4.429, -1.044], [-2.088, 8.96, -1.044], [-4.176, 10.334, -1.044], [2.088, 3.055, -1.044], [0.0, 4.429, -1.044], [-2.088, 3.055, -1.044], [-4.176, 5.803, 1.044], [-2.088, 7.381, 1.044], [-4.176, 11.708, 1.044], [-6.264, 7.381, 1.044], [0.0, 5.803, 1.044], [2.088, 7.381, 1.044], [-4.176, 4.429, 3.132], [-2.088, 8.96, 3.132], [-4.176, 10.334, 3.132], [2.088, 3.055, 3.132], [0.0, 4.429, 3.132], [-2.088, 3.055, 3.132], [-4.176, 5.803, 5.22], [-2.088, 7.381, 5.22], [-4.176, 11.708, 5.22], [-6.264, 7.381, 5.22], [0.0, 5.803, 5.22], [2.088, 7.381, 5.22], [0.004, 4.413, 7.256], [-4.175, 10.263, 7.27], [-4.193, 4.481, 7.3], [-2.106, 3.132, 7.265], [-6.287, 8.891, 7.369], [-2.053, 8.925, 7.357], [-4.112, 11.697, 9.252], [-4.144, 6.062, 9.209], [2.052, 7.254, 9.233], [-0.042, 5.63, 9.408], [-6.353, 7.501, 9.646], [-1.973, 7.497, 9.599], [0.769, 3.943, 11.168], [-4.637, 10.376, 11.57], [-3.396, 4.998, 11.584], [-1.969, 2.532, 11.766], [-3.344, 8.105, 12.049], [-6.598, 7.402, 12.919], [0.296, 5.41, 13.255], [-1.037, 9.276, 13.254], [-1.836, 6.616, 13.791], [2.304, 4.058, 14.036], [-4.563, 5.974, 14.018], [-3.215, 10.906, 13.934], [-0.339, 3.001, 13.888], [1.011, 7.599, 14.209], [-3.776, 8.423, 15.231], [3.235, 6.446, 15.315], [-2.48, 4.324, 15.278], [-5.972, 5.354, 16.448], [0.886, 3.362, 16.437], [-0.61, 7.244, 16.431], [0.343, 0.868, 17.801], [-1.118, 4.848, 17.803], [-2.536, 8.871, 17.768], [1.634, 5.87, 17.478], [-3.884, 3.774, 17.57], [-5.278, 7.868, 17.49], [-4.729, 10.263, 18.885], [-1.834, 2.336, 18.809], [-3.304, 6.312, 18.818], [-6.517, 7.361, 20.035], [0.444, 5.37, 20.053], [-1.084, 9.398, 20.06], [-0.377, 2.857, 21.109], [-1.751, 6.826, 21.059], [-3.238, 10.879, 21.157], [0.959, 7.962, 21.254], [-4.51, 5.877, 21.392], [2.423, 3.791, 21.442], [2.981, 6.35, 22.41], [-2.334, 4.443, 22.459], [-3.687, 8.362, 22.466]]}, "structure_relaxed_in_r2scan": {"lattice_angstrom": [[4.176, 5.905, 0.0], [-8.351, 5.905, 0.0], [3.316, -0.997, 40.477]], "species": ["Sb", "Sb", "Sb", "Ti", "Ti", "Ti", "Ti", "Ti", "Ti", "Sb", "Sb", "Sb", "Ga", "Ga", "As", "As", "Ga", "Sb", "Sb", "Ga", "Sb", "Ga", "As", "As", "Ga", "As", "Ga", "Ga", "Ga", "Ga", "Ga", "Sb", "Sb", "Sb", "As", "Ga", "As", "Ga", "As", "Ga", "Ga", "Sb", "Ga", "Sb", "Ga", "Sb", "As", "Ga", "As", "Ga", "As", "Ga", "Ga", "Sb", "Ga", "Sb", "Ga", "Sb", "As", "Ga", "As", "Ga", "As", "Ga", "Ga", "Sb", "Ga", "Sb", "Ga", "Sb", "As", "As", "As", "Ga", "Ga", "Ga", "Ga", "Ga", "Sb", "Ga", "Sb", "Sb", "Ga", "Sb", "Sb", "Sb", "Ga", "Sb", "As", "Sb", "Ti", "Ti", "Ti", "Ti", "Ti", "Ti", "Sb", "Sb", "Sb", "Sb", "Sb", "Sb", "Ti", "Ti", "Ti", "Ti", "Ti", "Ti", "Sb", "Sb", "Sb", "Sb", "Sb", "Sb", "Ti", "Ti", "Ti", "Ti", "Ti", "Ti", "Sb", "Sb", "Sb"], "cartesian_positions_angstrom": [[3.268, 6.391, -16.925], [-3.723, 8.458, -16.945], [-2.488, 4.363, -16.9], [1.08, 7.62, -15.883], [-0.287, 2.98, -15.801], [-3.047, 10.941, -15.608], [-1.728, 6.729, -15.624], [2.513, 4.044, -15.619], [-4.418, 6.103, -15.534], [-0.884, 9.298, -14.812], [-6.602, 7.496, -14.416], [0.338, 5.282, -14.268], [-3.34, 8.149, -13.805], [-1.837, 2.93, -13.702], [-4.404, 10.373, -13.533], [-3.415, 4.876, -13.384], [0.032, 5.92, -11.597], [-6.302, 7.267, -11.538], [-2.084, 7.508, -11.491], [-4.224, 11.608, -11.374], [2.166, 7.454, -11.47], [-4.112, 5.853, -11.222], [0.004, 4.526, -9.46], [-4.233, 10.281, -9.319], [-6.343, 8.965, -9.477], [-4.161, 4.402, -9.269], [-2.038, 3.1, -9.38], [-2.103, 8.992, -9.357], [0.021, 5.816, -7.315], [-4.186, 11.707, -7.286], [-4.177, 5.829, -7.262], [-6.28, 7.394, -7.354], [2.106, 7.405, -7.314], [-2.078, 7.383, -7.303], [-4.176, 4.429, -5.22], [-2.088, 8.96, -5.22], [-4.176, 10.334, -5.22], [2.088, 3.055, -5.22], [0.0, 4.429, -5.22], [-2.088, 3.055, -5.22], [-4.176, 5.803, -3.132], [-2.088, 7.381, -3.132], [-4.176, 11.708, -3.132], [-6.264, 7.381, -3.132], [0.0, 5.803, -3.132], [2.088, 7.381, -3.132], [-4.176, 4.429, -1.044], [-2.088, 8.96, -1.044], [-4.176, 10.334, -1.044], [2.088, 3.055, -1.044], [0.0, 4.429, -1.044], [-2.088, 3.055, -1.044], [-4.176, 5.803, 1.044], [-2.088, 7.381, 1.044], [-4.176, 11.708, 1.044], [-6.264, 7.381, 1.044], [0.0, 5.803, 1.044], [2.088, 7.381, 1.044], [-4.176, 4.429, 3.132], [-2.088, 8.96, 3.132], [-4.176, 10.334, 3.132], [2.088, 3.055, 3.132], [0.0, 4.429, 3.132], [-2.088, 3.055, 3.132], [-4.176, 5.803, 5.22], [-2.088, 7.381, 5.22], [-4.176, 11.708, 5.22], [-6.264, 7.381, 5.22], [0.0, 5.803, 5.22], [2.088, 7.381, 5.22], [0.014, 4.427, 7.26], [-4.197, 10.265, 7.258], [-4.187, 4.443, 7.266], [-2.086, 3.119, 7.286], [-6.304, 8.877, 7.37], [-2.08, 8.94, 7.338], [-4.089, 11.69, 9.26], [-4.121, 6.008, 9.186], [2.064, 7.242, 9.247], [-0.032, 5.609, 9.452], [-6.305, 7.486, 9.628], [-1.966, 7.494, 9.54], [0.85, 3.941, 11.211], [-4.554, 10.371, 11.604], [-3.328, 5.017, 11.614], [-1.904, 2.534, 11.773], [-3.344, 8.028, 11.929], [-6.673, 7.402, 12.966], [0.219, 5.443, 13.229], [-1.145, 9.306, 13.165], [-1.863, 6.708, 13.922], [2.246, 4.077, 13.973], [-4.6, 5.961, 13.997], [-3.237, 10.935, 14.066], [-0.366, 3.031, 14.011], [0.94, 7.676, 14.127], [-3.931, 8.42, 15.234], [3.098, 6.454, 15.289], [-2.582, 4.338, 15.265], [-5.963, 5.449, 16.45], [0.98, 3.445, 16.46], [-0.566, 7.373, 16.443], [0.287, 0.983, 17.66], [-1.138, 4.898, 17.63], [-2.568, 8.924, 17.675], [1.601, 5.94, 17.589], [-3.933, 3.908, 17.677], [-5.305, 7.902, 17.678], [-4.666, 10.373, 18.843], [-1.824, 2.447, 18.769], [-3.218, 6.405, 18.778], [-6.698, 7.36, 20.039], [0.278, 5.403, 20.013], [-1.176, 9.397, 20.037], [-0.464, 2.927, 21.143], [-1.804, 6.894, 21.136], [-3.266, 10.846, 21.247], [0.931, 7.954, 21.113], [-4.574, 5.921, 21.186], [2.339, 3.871, 21.244], [2.908, 6.372, 22.337], [-2.468, 4.473, 22.429], [-3.856, 8.353, 22.392]]}}], "notes_on_the_results": {"notes": ["at electron barriers under 0.19 eV the Fermi level is inside r²SCAN's own conduction band, whose electrons may hold the barrier up"]}, "run_times": ["structure search with the learned potential PET-MAD, 3 runs (84 to 171 atoms): 319 to 632 s each on 16 vCPUs (AMD EPYC).", "r²SCAN relaxation in our DFT code, 2 runs (84 to 123 atoms): 173 to 257 s each on 16 vCPUs (AMD EPYC, Intel Xeon).", "r²SCAN single point in our DFT code (84 atoms): 313 s on 16 vCPUs (AMD EPYC).", "r²SCAN single point in our DFT code (123 atoms): 100 s on 60 vCPUs (AMD EPYC)."]}